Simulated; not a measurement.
{"formula": "Sr2Cr3O8", "space_group": "P-1", "property": "phonon spectrum", "method": {"name": "harmonic phonons by finite displacements in r²SCAN+U", "program": "The DFT code for the forces and phonopy 4.13 for the interpolation, with our own scripts for the force constants and sums", "known_error": "In our tests of r²SCAN on magnetic insulators, mostly with a U, the highest optical frequency at Γ, without any longitudinal shift, was typically 1% from the measured one and at worst 35% (17 crystals), and the entropy, which lacks the spins' part, up to 22% too low (4)."}, "notes": ["The force constants are from frozen waves at 8 distinct wavevectors, on a superlattice that is at least 10 Å across.", "The LO–TO splitting is from Born charges and ε∞ found by perturbation theory with PBEsol+U, on the crystal as relaxed in PBEsol+U, with a U of 2.8 eV on Cr, so the longitudinal modes and the highest frequency are less sure than the rest.", "The optical frequencies at Γ are without the shift of the longitudinal modes.", "The sums over the modes are given whether or not the crystal survives to each temperature, and leave out anharmonicity, thermal expansion and the spins' part.", "An instability between the calculated wavevectors could be missed, as could a weak one to a uniform strain.", "The Debye temperature is that of a Debye spectrum with the same mean frequency, and can lie far from the usual one, which rests on the sound waves.", "The dispersion's lines are in the reciprocal axes of the conventional cell, and run from Γ up to the wave that doubles the primitive cell. A point with * is interpolated, which is least sure for the lowest branches, and can make a real mode imaginary. At ζ = 0 the longitudinal modes have their shift for that direction.", "Wavevectors q are in the reciprocal axes of the conventional cell.", "The remaining notes are on the crystal's structure and ground state.", "r²SCAN+U can choose the wrong magnetic order, or give one to a crystal that really has none.", "With a U, an order of the d orbitals can distort a crystal far more than it really does."], "caution": "Some of these results are doubtful; see the notes after them.", "values": {"has_imaginary_modes": false, "highest_frequency_cm-1": 730, "optical_frequencies_at_gamma_cm-1": [124, 141, 144, 149, 156, 185, 218, 225, 233, 243, 274, 284, 295, 312, 354, 354, 372, 382, 393, 404, 424, 426, 446, 475, 484, 487, 496, 525, 556, 556, 588, 602, 630, 642, 655, 692], "highest_longitudinal_frequency_at_gamma_cm-1": 726, "frequencies_at_zone_boundary_cm-1": {"q = (1/2, 1/2, 1/2)": [63, 97, 116, 122, 128, 139, 151, 155, 202, 206, 216, 240, 274, 275, 298, 308, 321, 335, 342, 347, 362, 402, 411, 428, 446, 456, 459, 490, 510, 524, 532, 571, 587, 592, 622, 644, 651, 659, 666], "q = (0, 0, 1/2)": [65, 82, 95, 118, 130, 143, 164, 173, 202, 206, 223, 236, 246, 275, 288, 289, 310, 347, 352, 366, 377, 396, 413, 424, 428, 447, 477, 480, 490, 500, 526, 562, 566, 580, 609, 640, 643, 698, 730], "q = (1/2, 1/2, 0)": [72, 94, 120, 129, 135, 144, 156, 158, 183, 221, 222, 235, 273, 277, 291, 303, 316, 333, 340, 347, 368, 400, 401, 427, 446, 454, 461, 502, 506, 520, 548, 553, 571, 595, 626, 628, 652, 668, 692], "q = (0, 1/2, 0)": [75, 93, 94, 129, 137, 142, 146, 160, 192, 221, 223, 235, 250, 262, 281, 288, 338, 344, 360, 365, 379, 398, 416, 433, 441, 462, 481, 482, 484, 508, 542, 555, 569, 595, 618, 642, 648, 687, 705], "q = (0, 1/2, 1/2)": [79, 86, 99, 123, 127, 145, 145, 152, 194, 223, 223, 234, 251, 258, 282, 288, 340, 346, 353, 365, 381, 403, 421, 429, 439, 458, 477, 485, 485, 529, 543, 561, 578, 604, 608, 632, 643, 673, 678], "q = (1/2, 0, 1/2)": [87, 87, 106, 117, 130, 138, 148, 161, 184, 198, 233, 247, 259, 265, 279, 286, 309, 316, 348, 354, 398, 400, 400, 423, 447, 449, 477, 498, 506, 524, 526, 562, 571, 591, 631, 641, 653, 674, 687], "q = (1/2, 0, 0)": [103, 108, 116, 134, 136, 144, 151, 158, 171, 176, 235, 250, 253, 274, 283, 293, 308, 314, 352, 353, 398, 400, 401, 425, 447, 450, 473, 498, 503, 524, 524, 582, 582, 591, 628, 642, 646, 656, 672]}, "dispersion_cm-1": {"(ζ, 0, 0)": {"ζ = 0": [0, 0, 0, 125, 141, 144, 149, 156, 185, 218, 228, 243, 243, 274, 295, 302, 324, 354, 362, 373, 382, 404, 418, 427, 432, 446, 475, 487, 495, 511, 525, 556, 567, 602, 620, 642, 654, 657, 692], "ζ = 1/4*": [59, 63, 99, 123, 133, 149, 156, 164, 187, 198, 217, 226, 250, 281, 291, 299, 315, 335, 355, 365, 395, 402, 410, 422, 442, 453, 466, 496, 501, 514, 527, 565, 574, 605, 619, 640, 654, 656, 683], "ζ = 1/2": [103, 108, 116, 134, 136, 144, 151, 158, 171, 176, 235, 250, 253, 274, 283, 293, 308, 314, 352, 353, 398, 400, 401, 425, 447, 450, 473, 498, 503, 524, 524, 582, 582, 591, 628, 642, 646, 656, 672]}, "(0, ζ, 0)": {"ζ = 0": [0, 0, 0, 124, 141, 144, 153, 156, 192, 218, 233, 239, 243, 274, 291, 295, 312, 354, 354, 382, 386, 404, 421, 427, 427, 446, 484, 487, 488, 509, 525, 556, 569, 595, 602, 634, 642, 692, 706], "ζ = 1/4*": [47, 50, 94, 124, 136, 142, 146, 168, 174, 219, 228, 241, 254, 265, 277, 299, 333, 348, 351, 371, 385, 404, 419, 429, 433, 451, 482, 487, 488, 504, 537, 555, 569, 590, 617, 639, 642, 690, 706], "ζ = 1/2": [75, 93, 94, 129, 137, 142, 146, 160, 192, 221, 223, 235, 250, 262, 281, 288, 338, 344, 360, 365, 379, 398, 416, 433, 441, 462, 481, 482, 484, 508, 542, 555, 569, 595, 618, 642, 648, 687, 705]}, "(0, 0, ζ)": {"ζ = 0": [0, 0, 0, 126, 141, 144, 149, 156, 212, 218, 233, 243, 252, 274, 291, 295, 318, 354, 354, 372, 382, 393, 404, 426, 427, 446, 476, 487, 487, 496, 525, 556, 557, 599, 602, 638, 642, 692, 716], "ζ = 1/4*": [29, 53, 96, 116, 133, 137, 155, 157, 210, 213, 236, 242, 245, 275, 289, 292, 314, 347, 355, 368, 380, 394, 409, 425, 427, 446, 477, 482, 489, 498, 526, 558, 562, 588, 608, 638, 644, 694, 724], "ζ = 1/2": [65, 82, 95, 118, 130, 143, 164, 173, 202, 206, 223, 236, 246, 275, 288, 289, 310, 347, 352, 366, 377, 396, 413, 424, 428, 447, 477, 480, 490, 500, 526, 562, 566, 580, 609, 640, 643, 698, 730]}}, "density_of_states": {"bin_width_cm-1": 40, "percent_of_modes": [0, 2, 6, 10, 5, 6, 6, 6, 7, 5, 8, 6, 7, 5, 6, 5, 6, 3, 0]}, "mean_frequency_cm-1": 367, "mean_frequency_by_element_cm-1": {"Sr": 147, "Cr": 323, "O": 439}, "debye_temperature_of_the_mean_frequency_K": 705, "widest_gap_cm-1": 0, "zero_point_energy_meV_per_atom": 68.3, "vibrational_free_energy_meV_per_atom": {"50 K": 68, "100 K": 67, "200 K": 59, "298 K": 44, "600 K": -38, "1000 K": -202}, "vibrational_entropy_J_per_K_mol_atoms": {"50 K": 1.0, "100 K": 4.1, "200 K": 11.4, "298 K": 18.1, "600 K": 33.0, "1000 K": 45.2}, "isochoric_heat_capacity_J_per_K_mol_atoms": {"50 K": 2.4, "100 K": 7.0, "200 K": 14.6, "298 K": 18.8, "600 K": 23.1, "1000 K": 24.2}, "isochoric_specific_heat_at_298_K_J_per_g_K": 0.534, "mean_on_site_force_constant_N_per_m": {"Sr": 133, "Cr": 400, "O": 205}, "rms_displacement_along_one_axis_at_298_K_Å": {"Sr": 0.081, "Cr": 0.069, "O": 0.084}, "rms_displacement_along_one_axis_at_0_K_Å": {"Sr": 0.039, "Cr": 0.037, "O": 0.055}, "rms_displacement_by_axis_at_298_K_Å": {"Sr": {"a": 0.084, "b": 0.085, "c": 0.082}, "Cr": {"a": 0.064, "b": 0.071, "c": 0.072}, "O": {"a": 0.081, "b": 0.085, "c": 0.086}}}, "structure": {"cell": {"a": 5.065, "b": 5.984, "c": 6.46, "alpha": 63.52, "beta": 72.38, "gamma": 89.98}, "sites": [["Sr", "2i", 0.1762, 0.7194, 0.5519], ["Cr", "1a", 0, 0, 0], ["Cr", "2i", 0.4895, 0.2609, 0.9973], ["O", "2i", 0.1106, 0.6963, 0.1743], ["O", "2i", 0.1231, 0.121, 0.1923], ["O", "2i", 0.4017, 0.0902, 0.8114], ["O", "2i", 0.4806, 0.5845, 0.796]], "relaxed_in": "r²SCAN+U (U = 1 eV on Cr)", "starting_structure": "a guess, made by putting other elements into a known structure and scaling its cell"}, "ground_state": {"method": "r²SCAN+U", "program": "dft", "energy_above_hull_meV_per_atom": 85, "magnetic_order": "ferromagnetic", "kind_of_order_is_decided_in_this_method": false}, "notes_on_the_results": {"notes": ["The zone's boundary is listed only where a wave doubles the cell. The softest mode there has 59% of its kinetic energy on Sr, 28% on O and 12% on Cr. O moves furthest.", "The spectrum has no gap wider than 6 cm⁻¹.", "The forces are those of its calculated ferromagnetic order at 0 K.", "Its d or f orbitals are ordered, and how its modes split depends on which of their states the search found.", "The remaining notes are on the crystal's structure and ground state.", "The crystal's relaxation began in space group C2/m with 13 atoms in the primitive cell, and didn't keep that symmetry.", "The magnetic order is undecided, since the lowest states are too close to rank with confidence.", "The gap depends on the order: in r²SCAN+U and on the same k-points, another state, with opposed spins and no net moment, has a gap that is 0.16 eV wider.", "In our tests on oxides of tetravalent or pentavalent Cr, so narrow a gap in r²SCAN with a U was typically a quarter of HSE06's. So it may be several times too narrow, though the only one that we could set against measurement was too wide."]}, "run_times": {"this_property": ["r²SCAN+U single point, 190 runs (spin-polarised): from 31 s (13 atoms, 384 k-points) to 2.7 min (26 atoms, 192 k-points) on 16 vCPUs, summing to 4.5 h.", "PBEsol+U single point, 7 runs (13 atoms, spin-polarised): from 8 s (36 k-points, light settings) to 24 s (64 k-points) on 4 vCPUs, summing to 1.8 min.", "PBEsol+U single point (13 atoms, 288 k-points, spin-polarised): 19 s on 16 vCPUs (AMD EPYC).", "PBEsol+U search for the lowest filling of the orbitals, 2 runs (13 atoms, 3×3×3 k-mesh, spin-polarised, light settings): 11 to 61 s each on 4 vCPUs (AMD EPYC).", "PBEsol+U relaxation, 2 runs (13 atoms, spin-polarised): 17 s (280 k-points, 2 steps) and 29 s (120 k-points, 9 steps) on 16 vCPUs (AMD EPYC).", "PBEsol+U single point with band energies, 3 runs (13 atoms, 280 k-points, spin-polarised): from 17 s (bands at 45 k-points) to 25 s (bands at 397 k-points) on 16 vCPUs (AMD EPYC), summing to 60 s.", "PBEsol+U DFPT permittivity and Born charges with their ground state (13 atoms, 280 k-points, further k-points of its own for the field's response, spin-polarised): 2.6 min on 16 vCPUs (AMD EPYC).", "phonopy, phonon spectrum and thermal properties from given force constants (13 atoms): 6 s on 4 vCPUs (AMD EPYC).", "phonopy, phonon density of states from given force constants (13 atoms): 3 s on 4 vCPUs (AMD EPYC).", "phonopy, phonon dispersion from given force constants (13 atoms): 1 s on 4 vCPUs (AMD EPYC).", "Together these used 74 vCPU-hours."]}}